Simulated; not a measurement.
{"formula": "Co3RhIr4", "space_group": "Pmma", "property": "relaxed structure and formation energy", "method": {"name": "r²SCAN", "program": "dft", "known_error": "On magnetic metals in our tests, it missed measured formation enthalpies by 0.08 eV per atom and volumes by 2% on average. Its competing phases and elements may have used any of our builds. Put on one zero, their energies agreed within 0.13 meV per atom in nine of ten, but about one magnetic run in fifty ended in another state."}, "notes": ["A learned potential took the relaxation's first steps, and DFT finished it. No distortion of lower symmetry was looked for, except any that an order of spins or orbitals brings, so the crystal may be unstable against one.", "The values with spin–orbit coupling rest on a further run, with no atom moved and the spins started along c. All the others leave it out.", "The hull is built from a list of measured and predicted phases of these elements, in the same method. Most of those were relaxed by a learned potential and then loosely by DFT, which in a few left the potential's cell as it was.", "In our tests the cohesive energies of 22 transition metals missed by 0.4 eV per atom on average, and a compound carries its elements' errors in proportion.", "The states at the Fermi level are averaged over about 0.1 eV.", "A label such as Co1 counts that element's sites, in the structure's order.", "The formation energy is relative to ferromagnetic fcc Co (lower in r²SCAN than its usual form), fcc Rh and fcc Ir.", "Our list of phases has no other structure of this formula, so none was compared.", "r²SCAN puts the magnetic metals Cr, Fe and Co too low in energy beside many of their compounds, so one that has been made can seem unstable, most of all where that element is among its competing phases. In our tests, the formation energies of CoSb, Co₂P, Zr₂Co, HfCo₂, FeGe, FeSi and Cr₃Si lay about 0.1 to 0.2 eV per atom above measured ones, but those of Pt's alloys with Cr or Fe (CrPt₃, FePt, FePt₃ and Fe₃Pt) lay about as far below.", "r²SCAN can give a metal moments that are too large, or that the real one lacks, and can choose the wrong order."], "caution": "Some of these results are doubtful; see the notes after them.", "values": {"formation_energy_eV_per_atom": 0.051, "energy_above_hull_meV_per_atom": 63, "cohesive_energy_eV_per_atom": 5.96, "band_gap_eV": 0.0, "states_at_fermi_level_per_eV_per_atom": 0.95, "unenhanced_sommerfeld_coefficient_mJ_per_K2_per_mol_of_atoms": 2.24, "density_g_per_cm3": 16.64, "volume_Å3_per_atom": 13.08, "magnetic_order": "antiferromagnetic", "kind_of_order_is_decided_in_this_method": false, "net_moment_μB_per_formula_unit": 0.0, "formation_energy_with_spin_orbit_eV_per_atom": 0.044, "band_gap_with_spin_orbit_eV": 0.0, "states_at_fermi_level_with_spin_orbit_per_eV_per_atom": 0.98, "dimensions_of_bonding": 3, "is_polar": false, "nearest_neighbours_Å": {"Co–Ir": 2.58, "Rh–Ir": 2.64}, "neighbours": {"Co1": "8 Ir (4 at 2.60 and 4 at 2.63 Å), 2 Co at 2.63 Å and 2 Rh at 2.70 Å [cuboctahedron]", "Co2": "8 Ir (2 at 2.58, 4 at 2.63 and 2 at 2.65 Å) and 4 Co (2 at 2.63 and 2 at 2.70 Å) [anticuboctahedron]", "Co3": "8 Ir (4 at 2.63, 2 at 2.64 and 2 at 2.68 Å), 2 Rh at 2.64 Å and 2 Co at 2.70 Å [anticuboctahedron]", "Rh": "8 Ir (4 at 2.64 and 4 at 2.65 Å) and 4 Co (2 at 2.64 and 2 at 2.70 Å) [cuboctahedron]", "Ir1": "6 Co at 2.63 Å, 2 Rh at 2.64 Å and 4 Ir (2 at 2.66, 1 at 2.69 and 1 at 2.70 Å) [cuboctahedron]", "Ir2": "6 Co at 2.58 to 2.68 Å, 4 Ir (1 at 2.61, 2 at 2.66 and 1 at 2.79 Å) and 2 Rh at 2.65 Å [anticuboctahedron]"}, "lowest_mixture_of_other_formulas": [{"formula": "RhIr8", "space_group": "I4/mmm", "share_of_atoms": 0.375, "formation_energy_eV_per_atom": -0.012, "structure_is_from": "Alexandria"}, {"formula": "Co", "share_of_atoms": 0.375}, {"formula": "RhIr2", "space_group": "Immm", "share_of_atoms": 0.25, "formation_energy_eV_per_atom": -0.027, "structure_is_from": "Alexandria"}], "energy_above_that_mixture_meV_per_atom": 63}, "structure": {"cell": {"a": 8.565, "b": 5.392, "c": 4.532}, "sites": [["Co", "2a", 0, 0, 0], ["Co", "2e", 0.25, 0, 0.3382], ["Co", "2f", 0.25, 0.5, 0.3413], ["Rh", "2b", 0, 0.5, 0], ["Ir", "4h", 0, 0.2492, 0.5], ["Ir", "4k", 0.25, 0.2417, 0.847]], "relaxed_in": "r²SCAN", "before_relaxation": {"source": "a calculated one from the Alexandria database", "space_group": "Pmma", "cell": {"a": 8.612, "b": 5.38, "c": 4.557}, "sites": [["Co", "2a", 0, 0, 0], ["Co", "2e", 0.25, 0, 0.3328], ["Co", "2f", 0.25, 0.5, 0.3419], ["Rh", "2b", 0, 0.5, 0], ["Ir", "4h", 0, 0.2453, 0.5], ["Ir", "4k", 0.25, 0.2425, 0.842]]}}, "notes_on_the_results": {"notes": ["The magnetic order is undecided, since the lowest states are too close to rank with confidence."]}, "run_times": {"relaxation_and_ground_state": ["The learned potential PET-OMat, first guess at the structure, which DFT may not use (16 atoms): 8 s on 4 vCPUs (Intel Xeon).", "r²SCAN single point, 2 runs (16 atoms): 16 s (150 k-points, light settings) and 24 s (48 k-points, spin-polarised) on 4 vCPUs (Intel Xeon).", "r²SCAN single point, 43 runs (spin-polarised): from 12 s (16 atoms, 150 k-points, light settings) to 2.1 min (32 atoms, 90 k-points, light settings) on 16 vCPUs (Intel Xeon), summing to 35 min.", "r²SCAN relaxation, 4 runs (spin-polarised): from 48 s (16 atoms, 180 k-points, 6 steps) to 2.3 min (32 atoms, 90 k-points, 5 steps) on 16 vCPUs (Intel Xeon), summing to 5.0 min.", "r²SCAN single point with band energies (32 atoms, 224 k-points, bands at 125 k-points, spin-polarised): 3.2 min on 16 vCPUs (Intel Xeon).", "r²SCAN single point with density of states (32 atoms, 54 k-points, 432-point k-mesh for the density of states, spin-polarised): 81 s on 16 vCPUs (Intel Xeon).", "r²SCAN+SOC single point with density of states (32 atoms, 54 k-points, 432-point k-mesh for the density of states): 7.7 min on 16 vCPUs (Intel Xeon).", "Together these used 14 vCPU-hours."]}}